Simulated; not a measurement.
{"formula": "Sc2RuCu", "space_group": "P4/mmm", "property": "relaxed structure and formation energy", "method": {"name": "r²SCAN", "program": "dft", "known_error": "On alloys and other crystals with few anions or none in our tests, it missed measured formation enthalpies by 0.05 eV per atom and volumes by 1.5% on average. Its competing phases and elements may have used any of our builds. Put on one zero, their energies agreed within 0.13 meV per atom in nine of ten, but about one magnetic run in fifty ended in another state."}, "notes": ["A learned potential took the relaxation's first steps, and DFT finished it. No distortion of lower symmetry was looked for, except any that an order of spins or orbitals brings, so the crystal may be unstable against one.", "The hull is built from a list of measured and predicted phases of these elements, in the same method. Most of those were relaxed by a learned potential and then loosely by DFT, which in a few left the potential's cell as it was.", "In our tests the cohesive energies of 22 transition metals missed by 0.4 eV per atom on average, and a compound carries its elements' errors in proportion.", "The states at the Fermi level are averaged over about 0.1 eV.", "The formation energy is relative to hcp Sc (ferromagnetic in r²SCAN, unlike the real metal; the moments lower that metal by about 40 meV per Sc atom), hcp Ru and fcc Cu."], "structure": {"cell": {"a": 4.507, "c": 3.256}, "sites": [["Sc", "2e", 0, 0.5, 0.5], ["Ru", "1a", 0, 0, 0], ["Cu", "1c", 0.5, 0.5, 0]], "relaxed_in": "r²SCAN", "before_relaxation": {"source": "a calculated one from the Open Quantum Materials Database", "space_group": "P4/mmm", "cell": {"a": 4.519, "c": 3.27}, "sites": [["Sc", "2e", 0, 0.5, 0.5], ["Ru", "1a", 0, 0, 0], ["Cu", "1c", 0.5, 0.5, 0]]}}, "values": {"formation_energy_eV_per_atom": -0.465, "energy_above_hull_meV_per_atom": 24, "cohesive_energy_eV_per_atom": 5.03, "band_gap_eV": 0.0, "states_at_fermi_level_per_eV_per_atom": 0.51, "unenhanced_sommerfeld_coefficient_mJ_per_K2_per_mol_of_atoms": 1.21, "density_g_per_cm3": 6.39, "volume_Å3_per_atom": 16.54, "magnetic_order": "none", "dimensions_of_bonding": 3, "is_polar": false, "nearest_neighbours_Å": {"Sc–Cu": 2.78, "Sc–Ru": 2.78}, "neighbours": {"Sc": "4 Ru at 2.78 Å, 4 Cu at 2.78 Å and 6 Sc (4 at 3.19 and 2 at 3.26 Å)", "Ru": "8 Sc at 2.78 Å, 4 Cu at 3.19 Å and 2 Ru at 3.26 Å", "Cu": "8 Sc at 2.78 Å, 4 Ru at 3.19 Å and 2 Cu at 3.26 Å"}, "lowest_mixture_of_other_formulas": [{"formula": "Sc3Ru2Cu", "space_group": "P4/mmm", "share_of_atoms": 0.5, "formation_energy_eV_per_atom": -0.532, "structure_is_from": "OQMD"}, {"formula": "Sc3RuCu2", "space_group": "P4/mmm", "share_of_atoms": 0.5, "formation_energy_eV_per_atom": -0.417, "structure_is_from": "OQMD"}], "energy_above_that_mixture_meV_per_atom": 10}, "notes_on_the_results": {"notes": ["The crystal lies 24 meV per atom above another structure of this formula, one from OQMD in space group P4/mmm too but with its atoms arranged differently. That structure has a formation energy of −0.488 eV per atom and 16.7 Å³ per atom, and is listed with 4 atoms in its primitive cell. On its own mesh of k-points, that structure's gap is zero in r²SCAN.", "No lower state came from starting with parallel spins."]}, "run_times": {"relaxation_and_ground_state": ["The learned potential PET-MAD, first guess at the structure, which DFT may not use (4 atoms): 12 s on 4 vCPUs (Intel Xeon).", "r²SCAN single point, 4 runs (4 atoms): from 5 s (448 k-points, light settings) to 8 s (448 k-points, spin-polarised, light settings) on 4 vCPUs (AMD EPYC), summing to 27 s.", "r²SCAN relaxation (4 atoms, 512 k-points, 4 steps): 11 s on 4 vCPUs (AMD EPYC).", "r²SCAN relaxation (4 atoms, 3,146 k-points, 5 steps): 14 s on 16 vCPUs (Intel Xeon).", "r²SCAN single point with band energies (4 atoms, 648 k-points, bands at 312 k-points): 10 s on 4 vCPUs (AMD EPYC).", "Together these used 7.7 vCPU-minutes."]}}